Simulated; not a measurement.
{"formula": "HfZrSi4", "space_group": "Amm2", "property": "plasma frequency and Fermi velocity", "method": {"name": "r²SCAN", "program": "The DFT code and BoltzTraP2 26.3.1", "known_error": "In our tests on 28 metals, its plasma frequencies missed the measured ones by 13% in the median and were mostly too high, most of all in the magnets Fe and FeSn, at 1.7 and 2.6 times the measured."}, "notes": ["BoltzTraP2 interpolated the bands from 908 irreducible k-points. The sums over the Fermi surface are at 300 K, without spin–orbit coupling. The plasma frequency is Drude's, unscreened. All electrons are taken to have one mean free path λ, which isn't calculated. Correlations that make electrons heavier are left out."], "values": {"plasma_frequency_eV": 3.81, "rms_fermi_velocity_1e5_m_per_s": 6.62, "resistivity_times_mean_free_path_1e-16_ohm_m2": 23.8, "lowest_plasma_frequency_eV": 2.64, "highest_plasma_frequency_eV": 4.48, "resistivity_times_mean_free_path_along_best_axis_1e-16_ohm_m2": 17.8, "resistivity_times_mean_free_path_along_worst_axis_1e-16_ohm_m2": 40.9}, "structure": {"cell": {"a": 3.654, "b": 3.671, "c": 14.731}, "sites": [["Hf", "2a", 0, 0, 0], ["Zr", "2b", 0.5, 0, 0.2117], ["Si", "2a", 0, 0, 0.3573], ["Si", "2a", 0, 0, 0.6562], ["Si", "2b", 0.5, 0, 0.5515], ["Si", "2b", 0.5, 0, 0.8568]], "relaxed_in": "r²SCAN", "starting_structure": "a calculated one from the Open Quantum Materials Database"}, "ground_state": {"method": "r²SCAN", "program": "dft", "energy_above_hull_meV_per_atom": 4, "magnetic_order": "none"}, "notes_on_the_results": {"notes": ["The plasma frequency is 4.48 eV along a, 4.06 along b and 2.64 along c, with a root mean square of 3.81. On their own k-mesh, these sums have 0.21 states per eV and atom at the Fermi level.", "The resistivity times λ is 17.8 × 10⁻¹⁶ Ω m² along a, 21.9 along b and 40.9 along c, with a harmonic mean of 23.8."]}, "run_times": {"this_property": ["r²SCAN single point with band energies, 3 runs (6 atoms, 448 k-points): from 17 s (bands at 152 k-points) to 26 s (bands at 320 k-points) on 4 vCPUs (AMD EPYC), summing to 64 s.", "r²SCAN single point with band energies, 2 runs (6 atoms, 448 k-points): 10 s (bands at 335 k-points) and 13 s (bands at 908 k-points) on 16 vCPUs (AMD EPYC).", "BoltzTraP2, band interpolation and Boltzmann transport, 3 runs (6 atoms, 4 bands): from 6 s (152 irreducible k-points) to 10 s (908 irreducible k-points) on 4 vCPUs (Intel Xeon), summing to 26 s.", "Together these used 12 vCPU-minutes."]}}